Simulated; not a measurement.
{"formula": "P", "space_group": "R-3m", "property": "surface energy and work function", "of": {"face": "(0 0 0 1)", "termination": "P, with P at 1.14 Å beneath it as cut"}, "method": {"name": "r²SCAN+rVV10 on a slab", "program": "dft", "known_error": "In our r²SCAN tests, work functions were 0.2 eV too low on average and up to 0.7 (37 faces of 16 crystals), and five elements' mean surface energies within 21% of measurement; compounds' are untested."}, "notes": ["The surface stress is rough: in our test on one face of a metal, it went from 0.8 to 1.9 N/m with the mesh and the thickness.", "Layers, chains or molecules can stay where the learned potential left them, with forces under the limit, so the outer atoms' moves are unsure.", "The cut breaks only long contacts, 28.9 P–P (2.76 Å) per nm², for the two new faces together.", "The slab is bare and stoichiometric. A learned potential (PET-OMat) chose its cut and starting positions, from which r²SCAN+rVV10 relaxed it. A reconstruction may have been missed, and no other thickness was tried."], "structure": {"cell": {"a": 3.461, "c": 9.131}, "sites": [["P", "6c", 0, 0, 0.2292]], "relaxed_in": "r²SCAN+rVV10", "starting_structure": "a calculated one from the Materials Project", "slab": {"atoms": 10, "thickness_A": 15.2, "surface_cell": {"a": 3.46, "b": 3.46, "gamma": 120.0}}}, "values": {"surface_energy_J_per_m2": 0.22, "work_function_eV": 4.56, "tensile_surface_stress_averaged_over_directions_N_per_m": 2.3, "outer_atoms_move_out_from_slab_middle_A": {"P": 0.04}}, "measured": ["Measured on P (black phosphorus, Cmce): work function 4.03 eV (bulk, before Cs2CO3 deposition, in situ UPS).", "Measured on P (orthorhombic black phosphorus, Cmce): work function 4.11 eV (UPS)."], "ground_state": {"method": "r²SCAN+rVV10", "program": "dft", "energy_above_hull_meV_per_atom": 59, "magnetic_order": "none"}, "notes_on_the_results": {"notes": ["The remaining notes are on the crystal's structure and ground state.", "The crystal lies 59 meV per atom above another structure of this formula, in space group P2/c."]}, "run_times": {"this_property": ["The learned potential PET-OMat, first guess at the structure, which DFT may not use (2 atoms): 10 s on 4 vCPUs (AMD EPYC).", "The learned potential PET-OMat, screening and relaxations of candidate slabs, 2 runs (at most 112 atoms): 35 s (1 face) and 57 s (12 faces) on 16 vCPUs (AMD EPYC).", "r²SCAN+rVV10 relaxation in a fixed cell, 2 runs (cell with vacuum): 6 s (10 atoms, 121 k-points, 5 steps) and 29 s (20 atoms, 66 k-points, 12 steps) on 16 vCPUs.", "r²SCAN+rVV10 single point, 3 runs: from 11 s (10 atoms, 256 k-points, cell with vacuum) to 22 s (2 atoms, 6,048 k-points) on 4 vCPUs (AMD EPYC), summing to 46 s.", "r²SCAN+rVV10 single point (20 atoms, 144 k-points, cell with vacuum): 10 s on 16 vCPUs (AMD EPYC).", "Together these used 40 vCPU-minutes.", "These runs were for 2 cuts of its faces together."]}}